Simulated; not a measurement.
{"formula": "C10H18MnN4O10", "space_group": "C2/m", "property": "Bader charges", "method": {"name": "r²SCAN+U+rVV10 (U = 1.7 eV on Mn), with Bader's analysis of the density", "program": "our DFT code", "known_error": "In our tests on over 100 crystals, our DFT code's and VASP's mean charges of an element differed by 0.01 e in the median, and by about 0.3 e at most, in perchlorates, where our DFT code's match a calculation with all the electrons."}, "notes": ["Sites are numbered by element in the order of the structure's list, and are given only where an element's atoms differ by 0.05 e or more.", "A Bader charge is not an oxidation state: in a salt it's usually smaller, and in an alloy it also counts how the atoms share the space.", "Our own script averages the atoms' charges, and gives any maximum of the density on a bond between two like atoms of a non-metal or metalloid to those atoms.", "The remaining notes are on the crystal's structure and ground state.", "In our tests on oxides of divalent Mn or Ni, the gap in r²SCAN with a U was mostly too narrow, by up to 1.8 eV.", "r²SCAN+U+rVV10 can choose the wrong magnetic order, or give one to a crystal that really has none."], "caution": "The crystal's structure or ground state is in some doubt; see the notes after the results.", "values": {"mean_charges_e": {"N": -0.74, "H": 0.47, "Mn": 1.58, "C": 0.57, "O": -1.28}, "charges_of_unlike_sites_e": {"N1": -0.8, "N2": -0.69, "H1": 0.14, "H2": 0.16, "H3": 0.12, "H4": 0.65, "H5": 0.63, "H6": 0.64, "H7": 0.63, "C1": 0.54, "C2": 0.0, "C3": 0.55, "C4": -0.01, "C5": 1.76}, "mean_basin_volumes_Å3": {"N": 13.5, "H": 2.8, "Mn": 10.3, "C": 9.0, "O": 17.1}}, "structure": {"cell": {"a": 18.991, "b": 6.489, "c": 6.176, "beta": 98.78}, "sites": [["N", "4i", 0.1081, 0, 0.8949], ["N", "4i", 0.1661, 0, 0.0465], ["H", "4i", 0.0638, 0, 0.57], ["H", "4i", 0.1808, 0, 0.432], ["H", "4i", 0.2742, 0, 0.1137], ["H", "4i", 0.3883, 0, 0.3748], ["H", "4i", 0.3959, 0, 0.1245], ["H", "8j", 0.0087, 0.3246, 0.7253], ["H", "8j", 0.0701, 0.3259, 0.2251], ["Mn", "2a", 0, 0, 0], ["C", "4i", 0.1133, 0, 0.6826], ["C", "4i", 0.1785, 0, 0.6064], ["C", "4i", 0.2296, 0, 0.9813], ["C", "4i", 0.2391, 0, 0.7611], ["C", "4i", 0.3119, 0, 0.6928], ["O", "4i", 0.3148, 0, 0.493], ["O", "4i", 0.3657, 0, 0.8438], ["O", "4i", 0.4237, 0, 0.2721], ["O", "8j", 0.0313, 0.234, 0.2519]], "relaxed_in": "r²SCAN+U+rVV10 (U = 1.7 eV on Mn)", "starting_structure": "a measured one from the Crystallography Open Database"}, "ground_state": {"method": "r²SCAN+U+rVV10", "program": "our DFT code", "energy_above_hull_meV_per_atom": 186, "magnetic_order": "ferromagnetic", "kind_of_order_is_decided_in_this_method": false}, "notes_on_the_results": {"notes": ["The remaining notes are on the crystal's structure and ground state.", "Its volume ends 6% smaller than in the measured structure from which it began. The calculation leaves out thermal and zero-point expansion.", "The magnetic order is undecided, since the lowest states are too close to rank with confidence.", "The gap depends on the order: in r²SCAN+U+rVV10 and on the same k-points, another state, with opposed spins and no net moment, has a gap that is 0.06 eV wider."]}, "run_times": {"this_property": ["Our DFT code, r²SCAN+U+rVV10 single point with Bader charges (43 atoms, 120 k-points, spin-polarised): 51 s on 16 vCPUs (AMD EPYC)."]}}